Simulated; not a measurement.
{"formula": "Ge3SiO8", "space_group": "P3_221", "property": "quasiparticle band gap", "method": {"name": "G₀W₀ from r²SCAN, without phonons or spin–orbit coupling, but for the values that name the coupling", "program": "dft", "known_error": "In our tests on 11 crystals to which it gave over 7 eV, G₀W₀ from r²SCAN missed the measured band gap by 0.45 eV on average and by up to 0.9, and was too wide in all five oxides and too narrow in three of four fluorides."}, "notes": ["Those differ slightly, which adds to the error of any difference between the runs, and can by itself fail a check.", "For the gap with spin–orbit coupling, each band edge is moved as the coupling moves it in r²SCAN.", "Excitons absorb light below this gap: by some tens of meV in a covalent semiconductor, by up to several tenths of an eV in an oxide, and by 1 to 4 eV where molecular ions or separate groups, such as NO₂⁻ or VO₄³⁻, hold them.", "The DFT code gives the quasiparticle levels, and our own scripts extrapolate them in plane waves and k-points and interpolate them onto a denser mesh of k-points."], "caution": "Some of these results are doubtful; see the notes after them.", "structure": {"cell": {"a": 9.944, "c": 5.6}, "sites": [["Ge", "3a", 0.2703, 0, "2/3"], ["Ge", "6c", 0.2274, 0.73, 0.0142], ["Si", "3a", 0.7774, 0, "2/3"], ["O", "6c", 0.0523, 0.7101, 0.109], ["O", "6c", 0.0579, 0.1987, 0.0944], ["O", "6c", 0.1476, 0.4494, 0.4339], ["O", "6c", 0.1943, 0.5485, 0.9233]], "relaxed_in": "r²SCAN", "starting_structure": "an ordered model of a disordered alloy, made by putting other elements into a structure from the Materials Project or the Crystallography Open Database and relaxing it with the learned potential PET-OMat"}, "values": {"band_gap_eV": 7.32, "gap_type": "indirect, but nearly direct", "valence_top_at": "A", "conduction_bottom_at": "Γ", "least_direct_gap_eV": 7.38, "least_direct_gap_at": "Γ", "numerical_error_eV": 0.08, "quasiparticle_weight_at_valence_top": 0.8, "quasiparticle_weight_at_conduction_bottom": 0.85, "gap_between_the_same_states_in_r²SCAN_eV": 4.63, "gap_between_the_same_states_with_bare_exchange_eV": 14.7, "band_gap_with_spin_orbit_eV": 7.32, "least_direct_gap_with_spin_orbit_eV": 7.38}, "ground_state": {"method": "r²SCAN", "program": "dft", "energy_above_hull_meV_per_atom": 51, "band_gap_eV": 4.61, "magnetic_order": "none"}, "notes_on_the_results": {"notes": ["Other k-points, in another valley or along a flat band, lie so near an edge in energy that whether the gap is direct is too close to tell. Taken at face value, the valence band is 0.02 eV lower at K than at A.", "In r²SCAN the valence-band top is at K, where G₀W₀'s band is too near its own top to tell which is higher.", "On 16 k-points, with the screening and the empty bands cut off at 100 eV, G₀W₀'s gap is an unconverged 6.97 eV. Extrapolating the mesh, from 9 and 16 points, changes that by −0.03 eV. Extrapolating the basis, by runs with harder PAW files and cutoffs of up to 260 eV on a coarser mesh, and by a remainder that is fitted to higher cutoffs in small cells, changes it by +0.38 eV. The numerical error is about ±0.08 eV, mostly from the basis.", "Spin–orbit coupling changes r²SCAN's gap by under 0.02 eV."]}, "run_times": {"this_property": ["G₀W₀@r²SCAN quasiparticle energies with their ground state, 2 runs (36 atoms, 1,230 bands, 100 eV screening cutoff): 45 s (9 k-points) and 95 s (16 k-points) on 16 vCPUs (AMD EPYC).", "G₀W₀@r²SCAN quasiparticle energies with their ground state (36 atoms, 2 k-points, 1,230 bands, 100 eV screening cutoff): 34 s on 4 vCPUs (AMD EPYC).", "G₀W₀@r²SCAN quasiparticle energies with their ground state, 2 runs (36 atoms, 2 k-points): 3.1 min (1,313 bands, 105 eV screening cutoff) and 8.4 min (2,449 bands, 165 eV screening cutoff) on 16 vCPUs (AMD EPYC).", "G₀W₀@r²SCAN quasiparticle energies with their ground state (36 atoms, 2 k-points, 4,706 bands, 260 eV screening cutoff): 18 min on 60 vCPUs (Intel Xeon).", "r²SCAN single point with band energies (36 atoms, 36 k-points, bands at 2 k-points): 39 s on 4 vCPUs (AMD EPYC).", "r²SCAN+SOC single point with band energies (36 atoms, 36 k-points, with a search for the band edges over many further k-points): 60 s on 16 vCPUs (AMD EPYC).", "Together these used 22 vCPU-hours."]}}